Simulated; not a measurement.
{"title": "Fe dissolved in Ni₂Si", "series": ["Fe in silicides, between the sites", "Fe in silicides, on a metal's site", "Fe in silicides, on a non-metal's site", "Guests in Ni₂Si, between the sites", "Guests in Ni₂Si, on the Ni site", "Guests in Ni₂Si, on the Si site"], "method": "Plane-wave PAW DFT in our DFT code, in a neutral periodic cell of the ideal crystal, of fixed size, at 0 K, with no zero-point energy or spin–orbit coupling. The learned potential PET-OMat-S 1.0 proposed starting structures, and gives none of the values. r²SCAN relaxed them with quicker settings: a 2×2×2 k-mesh, a smearing of 0.2 eV, coarser grids, larger cores for a host's late metals, and plane waves that fade out around 390 eV. r²SCAN's energies are single points at those structures, on a 7×7×6 mesh (interpolated from a coarser one) with that cutoff at 510 eV and a search for lower electronic and magnetic states, and are extrapolated from a smearing of 0.1 eV to none. PBEsol, RPBE and optB86b-vdW gave single points on the coarse mesh, with spin only where r²SCAN has moments and with those structures stretched to each one's own lattice, and take r²SCAN's correction for the mesh.", "definitions": "A solution energy is that of putting one guest atom in the crystal, and is positive where that costs energy. The guest comes from body-centred cubic Fe, whose atoms' moments, in μB, are 2.6 in r²SCAN, 2.1 in PBEsol, 2.2 in RPBE and 2.1 in optB86b-vdW. A removed host atom goes to a reservoir at either of two limits. Each is where the host meets that pure element (face-centred cubic Ni; diamond-cubic Si) or, if that comes first, where the other element's vacancies cost nothing. Each method has its own limits, which are named as in r²SCAN. These are outer bounds, which ignore antisites, the host's other compounds and any that the guest would form. A relaxation volume is by how much the defect would swell the crystal at a fixed shape (which the bulk modulus also assumes), from the cell's pressure. The strain energy is roughly what that swelling would take off the solution energy, and hasn't been taken off. A route's highest saddle includes the making of any vacancy, and so is its activation energy in equilibrium, along its easiest direction. Routes and sites that aren't listed aren't compared, and may be lower.", "known_errors": "These solution energies haven't been checked against measurements. Interstitials' barriers in compounds haven't been checked against measurements. In compounds, activation energies were on average 51% off the measured ones, and 9 of 10 were too high. That misses our mark for the values. In tests, a final mesh 1.6 times as dense moved 9 solution energies by 0.03 eV on average (0.9% of their size, and 0.06 eV at most). Cells of twice the size moved 15 solution energies by 0.05 eV on average (1.4% of their size, and 0.19 eV at most). VASP in our DFT code's place moved 9 solution energies by 0.01 eV on average (0.3% of their size, and 0.03 eV at most).", "host": {"name": "Ni₂Si", "structure": "Co₂Si type", "space_group": "Pnma (62)", "r²SCAN lattice constants, Å": [4.93, 3.698, 7.01], "r²SCAN bulk modulus, GPa": 219, "supercell": "96 sites, at least 10.19 Å from their images", "formation energy, eV per atom": {"r²SCAN": -0.53, "PBEsol": -0.62, "RPBE": -0.51, "optB86b-vdW": -0.54}, "r²SCAN mean Bader charges, e": {"Ni": -0.28, "Si": 0.56}, "r²SCAN chemical potentials, in eV from the pure elements'": {"Ni-rich": {"Ni": 0.0, "Si": -1.58}, "Si-rich": {"Ni": -0.79, "Si": 0.0}}}, "sites": {"on the Ni site": {"solution energy, eV": {"against pure Ni": {"r²SCAN": 0.64, "PBEsol": 0.42, "RPBE": 0.45, "optB86b-vdW": 0.42}, "Ni-rich": {"r²SCAN": 0.64, "PBEsol": 0.42, "RPBE": 0.45, "optB86b-vdW": 0.42}, "Si-rich": {"r²SCAN": -0.15, "PBEsol": -0.51, "RPBE": -0.32, "optB86b-vdW": -0.39}}, "agreement": "r²SCAN, PBEsol, RPBE and optB86b-vdW put its value against pure Ni from 0.42 to 0.64 eV, a spread of 34% of r²SCAN's value.", "in r²SCAN": {"guest's nearest atoms' distances, Å": {"Si": [2.34, 2.34, 2.4, 2.54, 2.54], "Ni": [2.55, 2.56, 2.56, 2.57, 2.57, 2.65, 2.71, 2.71]}, "guest's Bader charge, e": 0.18, "guest's Bader volume, Å³": 10.4, "guest's moment, μB": 2.04, "relaxation volume, Å³": 1.3, "guest's moment in the other methods, μB": {"PBEsol": 0.95, "RPBE": 1.61, "optB86b-vdW": 1.21}, "those distances in the perfect crystal, Å": {"Si": [2.32, 2.32, 2.39, 2.55, 2.55], "Ni": [2.54, 2.54, 2.54, 2.54, 2.56, 2.61, 2.69, 2.69]}, "guest's distance from the site, Å": 0.03, "largest move of a host atom, Å": 0.05, "strain energy of the fixed cell, eV": 0.0, "atoms around the guest (x y z from it, Å)": "Si -1.30 -1.85 -0.62; Si -1.30 1.85 -0.62; Si 0.85 0.00 -2.24; Si 1.20 -1.85 1.27; Si 1.20 1.85 1.27; Ni 2.47 0.00 0.63; Ni 1.44 -1.86 -1.01; Ni 1.44 1.86 -1.01; Ni -2.49 0.00 0.63; Ni 0.62 0.00 2.50; Ni -1.89 0.00 -1.86; Ni -1.07 -1.84 1.67; Ni -1.07 1.84 1.67; Si -1.65 0.00 2.89; Ni -0.43 -1.84 -2.84; Ni -0.43 1.84 -2.84", "each Wyckoff site's energy over the lowest, with the quicker settings, eV": [["4c", 0.0], ["4c", 0.17]]}}, "on the Si site": {"solution energy, eV": {"against pure Si": {"r²SCAN": 1.58, "PBEsol": 1.98, "RPBE": 1.56, "optB86b-vdW": 1.69}, "Ni-rich": {"r²SCAN": 0.0, "PBEsol": 0.1, "RPBE": 0.02, "optB86b-vdW": 0.08}, "Si-rich": {"r²SCAN": 1.58, "PBEsol": 1.98, "RPBE": 1.56, "optB86b-vdW": 1.69}}, "agreement": "r²SCAN, PBEsol, RPBE and optB86b-vdW put its value against pure Si from 1.56 to 1.98 eV, a spread of 27% of r²SCAN's value.", "in r²SCAN": {"guest's nearest atoms' distances, Å": {"Ni": [2.36, 2.36, 2.36, 2.36, 2.39, 2.39, 2.44, 2.52, 2.67, 2.67], "Si": [2.94, 3.0, 3.0]}, "guest's Bader charge, e": 0.53, "guest's Bader volume, Å³": 10.0, "guest's moment, μB": 3.09, "relaxation volume, Å³": 1.4, "those distances in the perfect crystal, Å": {"Ni": [2.29, 2.29, 2.29, 2.3, 2.32, 2.32, 2.39, 2.55, 2.55, 2.68]}, "guest's distance from the site, Å": 0.17, "largest move of a host atom, Å": 0.12, "strain energy of the fixed cell, eV": 0.0, "atoms around the guest (x y z from it, Å)": "Ni 0.76 1.90 1.19; Ni 0.76 -1.90 1.19; Ni -1.12 1.94 -0.76; Ni -1.12 -1.94 -0.76; Ni -0.67 0.00 2.29; Ni 0.03 0.00 -2.39; Ni 2.42 0.00 0.30; Ni -2.50 0.00 0.32; Ni 1.36 1.89 -1.31; Ni 1.36 -1.89 -1.31; Si -2.21 0.00 -1.94; Si -1.84 1.84 1.50; Si -1.84 -1.84 1.50; Si 2.53 0.00 -1.97; Ni 1.80 0.00 2.78"}}, "added, as an interstitial": {"solution energy, eV": {"r²SCAN": 3.75, "PBEsol": 3.38, "RPBE": 3.15, "optB86b-vdW": 3.2}, "agreement": "r²SCAN, PBEsol, RPBE and optB86b-vdW put it from 3.15 to 3.75 eV, a spread of 16% of r²SCAN's value.", "in r²SCAN": {"form": "The guest is on a site of Ni, 0.18 Å from its centre. Empty or shared site: Ni (3.3 Å from the guest). An atom of Ni (2.7 Å from the guest) lies off the sites, 2.05 Å from an atom of Si. An atom of Ni (3.9 Å from the guest) lies off the sites, 2.05 Å from an atom of Si.", "guest's nearest atoms' distances, Å": {"Si": [2.36, 2.39, 2.51, 2.56, 2.57], "Ni": [2.61, 2.62, 2.63, 2.64, 2.64, 2.69, 2.74, 2.76, 2.76]}, "guest's Bader charge, e": 0.33, "guest's Bader volume, Å³": 10.5, "guest's moment, μB": 2.25, "relaxation volume, Å³": 19.3, "atoms around the guest (x y z from it, Å)": "Si -1.38 1.86 0.43; Si -1.39 -1.86 0.59; Si 1.30 0.17 2.14; Si 1.21 1.80 -1.35; Si 1.21 -1.86 -1.29; Ni 2.50 -0.02 -0.74; Ni 1.57 -1.86 0.95; Ni 0.63 -0.05 -2.55; Ni -2.50 -0.03 -0.86; Ni 1.57 1.94 0.87; Ni -0.46 -0.81 2.53; Ni -1.04 -1.85 -1.73; Ni -2.24 0.13 1.60; Ni -1.04 1.79 -1.82; Ni -0.42 1.76 2.61; Si -1.58 -0.03 -3.07", "strain energy of the fixed cell, eV": 0.25}}}, "compared": {"Ni-rich": {"lowest of these sites": {"r²SCAN": "Si site", "PBEsol": "Si site", "RPBE": "Si site", "optB86b-vdW": "Si site"}, "each route's highest saddle over the guest on its lowest site, eV": {"as an interstitial": {"r²SCAN": 4.42, "PBEsol": 4.17, "RPBE": 3.77, "optB86b-vdW": 3.87}, "by Ni vacancies": {"r²SCAN": 3.05, "PBEsol": 2.91, "RPBE": 2.63, "optB86b-vdW": 2.74}}, "lowest of these routes": {"r²SCAN": "by Ni vacancies", "PBEsol": "by Ni vacancies", "RPBE": "by Ni vacancies", "optB86b-vdW": "by Ni vacancies"}}, "Si-rich": {"lowest of these sites": {"r²SCAN": "Ni site", "PBEsol": "Ni site", "RPBE": "Ni site", "optB86b-vdW": "Ni site"}, "each route's highest saddle over the guest on its lowest site, eV": {"as an interstitial": {"r²SCAN": 4.57, "PBEsol": 4.78, "RPBE": 4.11, "optB86b-vdW": 4.34}, "by Ni vacancies": {"r²SCAN": 1.62, "PBEsol": 1.65, "RPBE": 1.43, "optB86b-vdW": 1.6}}, "lowest of these routes": {"r²SCAN": "by Ni vacancies", "PBEsol": "by Ni vacancies", "RPBE": "by Ni vacancies", "optB86b-vdW": "by Ni vacancies"}}}, "run_times": ["r²SCAN relaxation of the perfect supercell, in our DFT code (96 atoms): 31 s on 16 vCPUs (AMD EPYC).", "r²SCAN single points at the full cutoff, on the fine mesh with a search for lower electronic states, and on the coarse mesh, in our DFT code, 14 runs (96 to 97 atoms): 26 to 31 s each on one H100.", "single points in PBEsol, RPBE, optB86b-vdW, in our DFT code, 4 runs (96 to 97 atoms): 16 to 228 s each on one H100.", "relaxations of a reference crystal or molecule in each functional, in our DFT code, 8 runs (1 to 12 atoms): 6 to 52 s each on 8 vCPUs (AMD EPYC).", "a search for single sites' forms with the learned potential PET-OMat-S 1.0, which only proposes structures, 2 runs (96 atoms): 46 to 67 s each on 4 vCPUs (AMD EPYC).", "r²SCAN relaxations of one site, in our DFT code, 2 runs (96 atoms): 134 to 306 s each on 8 vCPUs (AMD EPYC 9755, Intel Xeon 6975P-C).", "a search for forms and paths with the learned potential PET-OMat-S 1.0, which only proposes structures (97 atoms): 667 s on 8 vCPUs (AMD EPYC).", "a stretch of the search for the lowest path, which is many r²SCAN relaxations and elastic bands, in our DFT code (97 atoms): 1,359 s on one H100."]}